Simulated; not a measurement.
{"formula": "Sr2YInS5", "space_group": "Cmc2_1", "property": "piezoelectric response", "method": {"name": "r²SCAN, from the Berry phases and stresses of strained cells, the Born charges and the vibrations at Γ, at 0 K", "program": "dft", "known_error": "In our tests of r²SCAN on three crystals like wurtzite, d₃₃ was 2 to 20% from the measured one, and a soft crystal's coefficients, or those whose electrons' and atoms' parts largely cancel, can be much further off."}, "notes": ["The coefficients are the independent ones of one domain, in Voigt's notation, with x along a and y in the plane of a and b. e is for a held strain, and d for a free crystal. Both change sign in the inverted crystal.", "The remaining notes are on the crystal's structure and ground state.", "The gap in r²SCAN is typically 20 to 30% too narrow, by our tests."], "caution": "Some of these results are doubtful; see the notes after them.", "structure": {"cell": {"a": 4.039, "b": 17.176, "c": 12.698}, "sites": [["Sr", "4a", 0, 0.1121, 0], ["Sr", "4a", 0, 0.1388, 0.3823], ["Y", "4a", 0, 0.2134, 0.6734], ["In", "4a", 0, 0.4722, 0.2364], ["S", "4a", 0, 0.052, 0.6291], ["S", "4a", 0, 0.2846, 0.0284], ["S", "4a", 0, 0.3162, 0.3161], ["S", "4a", 0, 0.3691, 0.6879], ["S", "4a", 0, 0.4918, 0.9191]], "relaxed_in": "r²SCAN", "starting_structure": "a calculated one from the Alexandria database"}, "values": {"largest_longitudinal_e_C_per_m2": null, "largest_longitudinal_d_pC_per_N": null, "largest_shear_d_pC_per_N": null, "size_of_hydrostatic_d_pC_per_N": null, "largest_longitudinal_g_mV_m_per_N": null, "largest_thickness_coupling_k2_percent": null, "largest_shear_thickness_coupling_k2_percent": null, "largest_clamped_film_e31f_C_per_m2": null, "largest_harvesting_figure_GPa": null, "e_C_per_m2": null, "d_pC_per_N": null}, "ground_state": {"method": "r²SCAN", "program": "dft", "energy_above_hull_meV_per_atom": 14, "magnetic_order": "none"}, "notes_on_the_results": {"notes": ["The numbers that follow are only as calculated, and are too unsure to count as results. A small error in the forces would change the coefficients e by more than a quarter, mostly through the vibration at 15 cm⁻¹. That vibration's kinetic energy is 74% In and 17% Sr.", "Piezoelectric stress coefficients, with x along a and y in the plane of a and b: e₁₅ = 0.18, e₂₄ = 0.00, e₃₁ = 0.93, e₃₂ = 0.31 and e₃₃ = 0.23 C/m². Strain coefficients, for a free crystal, as calculated but too unsure to count: d₁₅ = 5.8, d₂₄ = 0.0, d₃₁ = 9.0, d₃₂ = 0.6 and d₃₃ = −1.1 pC/N.", "Elastic constants, with the atoms free and no field: C₁₁ = 105, C₁₂ = 31.7, C₁₃ = 31.9, C₂₂ = 111, C₂₃ = 37.6, C₃₃ = 75.4, C₄₄ = 29.9, C₅₅ = 30.9 and C₆₆ = 32.7 GPa.", "The longitudinal e is largest in size along (x, y, z) = (0.77, 0.00, 0.64), at +0.54 C/m². Of that, +0.18 comes from the electrons with the atoms held, and +0.36 from the atoms' shifts, to which the vibration at 15 cm⁻¹ (74% In and 17% Sr, by kinetic energy) gives +0.28.", "The coupling k² of a plate's longitudinal thickness vibration is too unsure to count as a result, since a strain or a vibration is so soft that a small error in its stiffness would change it by more than a quarter. A shear thickness vibration's k² is too unsure to count as a result, since a small error in the forces would change it by more than a quarter.", "A clamped film's transverse coefficient e₃₁,f is too unsure to count as a result, since a small error in the forces would change it by more than a quarter.", "The strain coefficients d are too unsure to count one by one, since together they would change by more than a quarter with C₁₁, C₂₂, … C₆₆ each 1 GPa stiffer and the vibrations stiffer by their likely error. Most of that change comes from the vibrations, the lowest of which is at 15 cm⁻¹. So stiffened, the largest shear coefficient would be 5.4 pC/N. The largest longitudinal d is less sensitive, and is 5.5 pC/N in size, with the field along (x, y, z) = (0.83, 0.00, 0.56). A plate's largest voltage coefficient g is less sensitive, and is 37.8 mV m/N in size, with the field along (x, y, z) = (0.87, 0.00, 0.50). The hydrostatic coefficient is too unsure to count as a result, since a small error in the forces would change it by more than a quarter. The least principal strain coefficient for a field along the polar axis is too unsure to count as a result, since a small error in the forces would change it by more than a quarter.", "Those oversensitive figures came out as follows: the longitudinal k² 2.1%, the shear k² 1.2%, e₃₁,f 0.83 C/m², e₃₁,f²/ε 3.5 GPa, the largest shear coefficient 9.0 pC/N, the hydrostatic coefficient 8.5 pC/N and the least principal strain coefficient −1.1 pC/N.", "The lowest vibration at Γ, at 15 cm⁻¹, is too near zero to tell whether the crystal would distort."]}, "run_times": {"this_property": ["r²SCAN DFPT Γ-point phonons, permittivity and Born charges with their ground state (18 atoms, 40 k-points, further k-points of its own for the field's response): 72 s on 16 vCPUs (AMD EPYC).", "r²SCAN DFPT Γ-point phonons with their ground state (18 atoms, 144 k-points): 4.6 min on 16 vCPUs (Intel Xeon).", "r²SCAN single point with Berry-phase polarisation (18 atoms, 72 k-points): 87 s on 4 vCPUs (Intel Xeon).", "r²SCAN single point with Berry-phase polarisation, 6 runs (18 atoms, 72 k-points): 17 to 32 s each on 16 vCPUs (Intel Xeon), summing to 2.2 min.", "Together these used 2.2 vCPU-hours."]}}